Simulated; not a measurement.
{"what": "The passage of one Cd atom through graphene with a single C vacancy whose 3 rim atoms are replaced by N.", "series": ["Metals through graphene with a single C vacancy whose 3 rim atoms are replaced by N (the metal changes)", "Cd through openings in graphene (the opening changes)"], "method": "Plane-wave PAW DFT in our DFT code, with a smooth cutoff about 510 eV, Gaussian smearing of 0.05 eV, a dipole correction and a search for lower electronic states at each minimum and top. Structures, and every value that names no other method, are from r²SCAN+rVV10 on a shifted 2×2 k-mesh, at its own lattice constant. The values of HSE06+rVV10, rev-vdW-DF2, RPBE are single points at those structures, and not their own minima or saddles. HSE06's rVV10 has our DFT code's own fitted damping. RPBE has no dispersion. Each value under energies includes the change that r²SCAN+rVV10 gave on a shifted 4×4 k-mesh. The periodic cell is neutral, with one guest, and the sheet free-standing, with no substrate, metal film or field. Energies are static, with no zero-point or thermal terms, and with collinear spin and no spin–orbit coupling.", "search": "The learned potential PET-MAD-S 1.6 proposed the structures: it dropped the atom on up to ten spots of each face (or of one, where they're alike) and put it at 16 random places in the sheet, all within 2.3 Å of the defect's middle, and relaxed 10 ways through, of which 1 had its minima relaxed in DFT. The minima and tops given here were then relaxed in r²SCAN+rVV10, with every atom free and the cell fixed, the tops by a climbing elastic band. The atom was also dropped into the widest channel in r²SCAN+rVV10 itself. The path is the lowest over all those hops, which may be joined through copies by symmetry. Hops that looked far lower than the highest weren't climbed. No path was tried on which the atom stays behind in place of one of the sheet's, so a lower route may exist.", "lab_check": "The barriers are unchecked, as we found no measured one for a metal's passage through a known opening. Against related measurements, mostly on supported sheets or bulk crystals, r²SCAN+rVV10 missed two of our marks. Taking a top under the free atom's energy plus 0.3 eV as passable, it gave 4 of 5 reported outcomes (3 of them inferred with DFT's help), but not the only one that was blocked, Au at bilayer silica. For K on graphene it gave a binding 46% (0.46 eV) stronger, and a height just over 7% lower, than those on graphite, against marks of 25% and 7%. It met our marks on 6 bond lengths in graphene's holes (1.2% off on average; 4 are EXAFS fits of N-doped carbon powders) and on adatoms' sites and magnetism (5 of 6 right, but not Co's site).", "known_errors": "The search can miss a lower path or minimum. A second one, with other random starts and twice the effort, moved 5 of 58 random cases' barriers by over 0.1 eV: one down by 0.4 eV (53%), and four up by 8 to 14%. Another learned potential led DFT to a barrier over 0.1 eV lower in 2 of 27 (by 4 to 5%), and to such a deeper minimum in 1 of 28 (by 7% of its binding). Cells about twice as large moved 10 barriers by 0.05 eV on average (1.5% of their mean, but 45% of the smallest), and their binding energies by up to 7%, though the cases that depend most on the k-mesh weren't among them. In 4 cases VASP, on the same structures, differed by up to 0.02 eV in the barrier (at most 8%) and up to 0.13 eV in the binding energy (29% of that one).", "definitions": "A minimum counts if the guest has pulled none of the sheet's atoms from its place and lies within 3.1 Å of the defect's axis, or else only where no other was found. A landing is the lowest such one that an atom dropped from that side relaxed into, which can lie within the sheet, or at which the proposed paths stopped at over 0.5 Å from the middle on that side, if the way from there has the same top. A barrier is the path's top over that landing, so it leaves out the energy to get away again afterwards. The binding energy is the free atom's and the empty sheet's, less that of the deepest minimum that counts, which needn't lie on the path. A height is over the sheet's middle plane, as that lies about the atom. The solid metal is hcp Cd.", "empty_sheet": {"cell": "N3C68", "unstrained_lattice_constant_A": 2.455, "faces_are_alike": true, "widest_straight_channel_radius_to_the_nuclei_A": 1.5, "buckling_A": 0.37, "cell_moment_muB": {"r²SCAN+rVV10": 1.0, "HSE06+rVV10": 1.0, "rev-vdW-DF2": 0.68, "RPBE": 0.87}, "work_function_of_the_upper_face_eV": 4.62, "about": "This is the lowest form that was found from starts near the plain cut. One whose atoms have hopped to other sites could be lower.", "largest_move_as_the_opening_relaxed_A": 0.21}, "free_atom_moment_muB": {"r²SCAN+rVV10": 0.0, "HSE06+rVV10": 0.0, "rev-vdW-DF2": 0.0, "RPBE": 0.0}, "energies": {"barrier_from_above_eV": {"r²SCAN+rVV10": 4.81, "HSE06+rVV10": 4.77, "rev-vdW-DF2": 4.67, "RPBE": 4.9}, "binding_energy_eV": {"r²SCAN+rVV10": 1.39, "HSE06+rVV10": 1.3, "rev-vdW-DF2": 0.87, "RPBE": 0.28}, "top_over_the_free_atom_eV": {"r²SCAN+rVV10": 3.42, "HSE06+rVV10": 3.47, "rev-vdW-DF2": 3.8, "RPBE": 4.63}, "deepest_minimum_over_the_solid_metal_eV": {"r²SCAN+rVV10": -0.06}, "top_over_the_solid_metal_eV": {"r²SCAN+rVV10": 4.75}, "deepest_minimum_over_an_adatom_on_the_perfect_sheet_eV": {"r²SCAN+rVV10": -1.22, "HSE06+rVV10": -1.12, "rev-vdW-DF2": -0.73, "RPBE": -0.39}, "top_over_an_adatom_on_the_perfect_sheet_eV": {"r²SCAN+rVV10": 3.59, "HSE06+rVV10": 3.64, "rev-vdW-DF2": 3.94, "RPBE": 4.51}}, "agreement": {"barrier_from_above": "The 4 functionals span 0.23 eV (5% of r²SCAN+rVV10's value), and agree on the sign.", "binding_energy": "The 4 functionals span 1.11 eV (80% of r²SCAN+rVV10's value), and agree on the sign.", "top_over_the_free_atom": "The 4 functionals span 1.21 eV (35% of r²SCAN+rVV10's value), and agree on the sign."}, "rates": {"about": "log₁₀ of the passages a second of an atom at the upper landing, by Arrhenius's law with an assumed, and not calculated, attempt frequency of 10¹³ per second. It leaves out getting away on the far side, and the atom's leaving by easier ways.", "at_100_C": {"r²SCAN+rVV10": -52.0, "HSE06+rVV10": -51.4, "rev-vdW-DF2": -50.1, "RPBE": -53.2, "spread_in_decades": 3.1}, "at_400_C": {"r²SCAN+rVV10": -23.0, "HSE06+rVV10": -22.7, "rev-vdW-DF2": -22.0, "RPBE": -23.7, "spread_in_decades": 1.7}}, "landing_from_above": {"height_A": 1.85, "nearest_neighbours_A": {"N": [2.3, 2.3, 2.3]}, "guest_hirshfeld_moment_muB": 0.81, "guest_bader_charge_e": 0.64, "largest_move_of_a_sheet_atom_A": 0.52, "cell_moment_muB": {"r²SCAN+rVV10": 1.0, "HSE06+rVV10": 1.0, "rev-vdW-DF2": 1.0, "RPBE": 1.0}, "work_function_of_the_upper_face_eV": 4.31}, "top_of_the_path": {"height_A": -0.05, "nearest_neighbours_A": {"N": [1.91, 1.93, 1.93]}, "guest_hirshfeld_moment_muB": 0.0, "guest_bader_charge_e": 1.17, "largest_move_of_a_sheet_atom_A": 1.13, "cell_moment_muB": {"r²SCAN+rVV10": 0.0, "HSE06+rVV10": 0.0, "rev-vdW-DF2": 0.0, "RPBE": 0.0}, "work_function_of_the_upper_face_eV": 3.73, "energy_of_bending_the_sheet_alone_eV": 3.67}, "path": {"about": "From above to below, in r²SCAN+rVV10, without the finer mesh. Energies count from the landing from above, and the images' include the smearing's entropy.", "steps": [{"minimum_eV": 0.0, "height_A": 1.85, "nearest_neighbours_A": {"N": [2.3, 2.3, 2.3]}}, {"hop": "climbed", "top_eV": 4.93, "images_height_A": [1.85, 1.79, 1.71, 1.18, -0.05, -1.08, -1.75, -1.81, -1.85], "images_eV": [0.0, 0.12, 0.44, 2.22, 4.92, 2.81, 0.44, 0.11, 0.0], "images_cell_moment_muB": [1.0, 1.0, 1.0, 1.0, 0.0, 1.0, 1.0, 1.0, 1.0]}, {"minimum_eV": 0.0, "height_A": -1.85, "nearest_neighbours_A": {"N": [2.3, 2.3, 2.3]}}], "crosses_this_far_from_the_axis_A": 0.1}, "structures": {"about": "Cartesian positions in Å, from r²SCAN+rVV10, of the guest and of 24 of the sheet's atoms about its way.", "cell": [[14.728, 0.0, 0.0], [-7.364, 12.755, 0.0], [0.0, 0.0, 14.0]], "empty": ["N 1.30 -0.75 -0.04", "C -1.17 2.14 -0.05", "N -0.01 1.50 -0.17", "C -1.22 3.56 -0.01", "C 1.27 -2.08 0.02", "C 2.47 -2.84 0.02", "C 2.44 -0.06 -0.05", "C 3.70 -0.72 -0.03", "C 1.16 2.13 -0.10", "C 2.41 1.39 -0.09", "C 0.00 4.27 -0.02", "C 1.22 3.56 -0.03", "C 3.70 -2.13 0.00", "C 3.64 2.10 -0.06", "C -3.69 -0.72 0.01", "C -3.69 -2.13 0.02", "C -2.47 -2.83 0.03", "C -2.44 -0.05 0.07", "N -1.30 -0.74 0.20", "C -3.65 2.10 0.01", "C -2.41 1.39 0.01", "C 0.00 -4.20 0.05", "C -1.26 -2.08 0.10", "C 0.00 -2.78 0.07"], "landing_from_above": ["Cd 0.00 0.00 2.06", "N 1.33 -0.77 0.35", "C -1.19 2.15 0.19", "N 0.00 1.53 0.35", "C -1.23 3.56 0.01", "C 1.27 -2.10 0.19", "C 2.47 -2.84 0.02", "C 2.46 -0.05 0.19", "C 3.70 -0.72 0.02", "C 1.19 2.15 0.19", "C 2.42 1.40 0.19", "C 0.00 4.27 -0.03", "C 1.23 3.56 0.01", "C 3.69 -2.13 -0.03", "C 3.65 2.11 0.08", "C -3.70 -0.72 0.01", "C -3.69 -2.13 -0.04", "C -2.47 -2.84 0.01", "C -2.46 -0.05 0.18", "N -1.33 -0.77 0.35", "C -3.65 2.11 0.07", "C -2.42 1.40 0.18", "C 0.00 -4.22 0.08", "C -1.27 -2.10 0.19", "C 0.00 -2.79 0.19"], "top_of_the_path": ["Cd 0.05 -0.03 -0.24", "N 1.47 -0.85 0.75", "C -1.19 2.25 -0.67", "N 0.09 1.79 -0.88", "C -1.24 3.60 -0.32", "C 1.29 -2.16 0.37", "C 2.49 -2.88 0.26", "C 2.52 -0.04 0.37", "C 3.74 -0.72 0.26", "C 1.23 2.24 -0.26", "C 2.41 1.40 0.09", "C 0.00 4.30 -0.12", "C 1.25 3.61 -0.04", "C 3.71 -2.14 0.28", "C 3.66 2.12 0.14", "C -3.74 -0.73 -0.33", "C -3.72 -2.15 -0.14", "C -2.51 -2.89 -0.05", "C -2.54 -0.09 -0.67", "N -1.51 -0.97 -0.89", "C -3.65 2.11 -0.43", "C -2.41 1.39 -0.68", "C -0.01 -4.23 0.13", "C -1.32 -2.19 -0.27", "C -0.01 -2.79 0.08"]}, "run_times": ["relaxation with r²SCAN+rVV10 in our DFT code (2 atoms): 4 s on 8 vCPUs (AMD EPYC).", "starting structures, relaxed by the learned potential PET-MAD-S 1.6 (71 atoms): 63 s on 4 vCPUs (AMD EPYC).", "r²SCAN+rVV10 relaxations in our DFT code, with searches for lower electronic states, 8 runs (71 to 72 atoms): 146 to 579 s each on 16 vCPUs (AMD EPYC, Intel Xeon).", "a search for resting places and paths, by the learned potential PET-MAD-S 1.6 (72 atoms): 304 s on 8 vCPUs (Intel Xeon).", "r²SCAN+rVV10 climbing elastic band in our DFT code, with a search for lower electronic states at its top (72 atoms): 1,628 s on 16 vCPUs (Intel Xeon).", "single points in our DFT code, with searches for lower electronic states, by r²SCAN+rVV10, rev-vdW-DF2, RPBE, 4 runs (1 to 72 atoms): 33 to 966 s each on 16 vCPUs (AMD EPYC, Intel Xeon).", "HSE06+rVV10 single point in our DFT code, started from r²SCAN+rVV10's, with searches for lower electronic states, 2 runs (72 atoms): 31 s each on one H100.", "single points in our DFT code, with searches for lower electronic states, by r²SCAN+rVV10 (71 atoms): 89 s on 16 vCPUs (AMD EPYC).", "HSE06+rVV10 single point in our DFT code, started from r²SCAN+rVV10's, with searches for lower electronic states, 2 runs (1 to 71 atoms): 11 to 43 s each on one H200.", "r²SCAN+rVV10 relaxation of the solid metal in our DFT code (2 atoms): 16 s on 8 vCPUs (Intel Xeon)."]}